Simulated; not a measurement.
{"formula": "CsAgWS4", "space_group": "P2_1/m", "property": "Bader charges", "method": {"name": "r²SCAN+rVV10, with Bader's analysis of the density", "program": "our DFT code", "known_error": "In our tests on over 100 crystals, our DFT code's and VASP's mean charges of an element differed by 0.01 e in the median, and by about 0.3 e at most, in perchlorates, where our DFT code's match a calculation with all the electrons."}, "notes": ["Sites are numbered by element in the order of the structure's list, and are given only where an element's atoms differ by 0.05 e or more.", "A Bader charge is not an oxidation state: in a salt it's usually smaller, and in an alloy it also counts how the atoms share the space.", "Our own script averages the atoms' charges, and gives any maximum of the density on a bond between two like atoms of a non-metal or metalloid to those atoms.", "The values leave out spin–orbit coupling.", "The remaining notes are on the crystal's structure and ground state.", "r²SCAN+rVV10 puts Cu's and Ag's filled d levels too high, so such a compound's gap is typically 0.6 to 1.1 eV too narrow, and can close."], "values": {"mean_charges_e": {"Cs": 0.84, "Ag": 0.4, "W": 1.78, "S": -0.76}, "charges_of_unlike_sites_e": {"S1": -0.68, "S2": -0.87, "S3": -0.74}, "mean_basin_volumes_Å3": {"Cs": 37.0, "Ag": 21.1, "W": 14.6, "S": 31.0}}, "structure": {"cell": {"a": 5.854, "b": 7.293, "c": 9.651, "beta": 107.23}, "sites": [["Cs", "2e", 0.2219, 0.25, 0.3769], ["Ag", "2e", 0.6574, 0.25, 0.8161], ["W", "2e", 0.1489, 0.25, 0.7966], ["S", "2e", 0.0558, 0.25, 1.0006], ["S", "2e", 0.83, 0.25, 0.5992], ["S", "4f", 0.3527, -0.0034, 0.7919]], "relaxed_in": "r²SCAN+rVV10", "starting_structure": "a calculated one from the Alexandria database"}, "ground_state": {"method": "r²SCAN+rVV10", "program": "our DFT code", "energy_above_hull_meV_per_atom": 57, "magnetic_order": "none"}, "run_times": {"this_property": ["Our DFT code, r²SCAN+rVV10 single point with Bader charges (14 atoms, 108 k-points): 22 s on 16 vCPUs (Intel Xeon)."]}}